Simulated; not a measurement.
{"formula": "Ni19Ge12", "space_group": "C2", "property": "phonon spectrum", "method": {"name": "harmonic phonons by finite displacements in r²SCAN", "program": "The DFT code for the forces and phonopy 4.13 for the interpolation, with our own scripts for the force constants and sums", "known_error": "In our tests on crystals that r²SCAN makes metals without moments, the entropy at 298 K was typically 2% from the measured one and at worst 13% too low (13 crystals), the highest optical frequency at Γ, without any longitudinal shift, typically 4% and at worst 14% (14), and the zone's boundary wasn't tested."}, "notes": ["The force constants are from frozen waves at 6 distinct wavevectors, on a superlattice that is at least 13 Å across.", "The electrons are smeared by 0.15 eV, which weakens any anomaly that comes from the Fermi surface.", "The sums over the modes are given whether or not the crystal survives to each temperature, and leave out anharmonicity, thermal expansion and the electrons' part.", "The k-points can move a metal's low modes far: in our tests a denser mesh raised one by half in one metal, and made a large imaginary one real in another.", "An instability that the Fermi surface causes between the calculated wavevectors could be missed, as could a weak one to a uniform strain.", "The Debye temperature is that of a Debye spectrum with the same mean frequency, and can lie far from the usual one, which rests on the sound waves.", "The dispersion's lines are in the reciprocal axes of the conventional cell, and run from Γ up to the wave that doubles the primitive cell. A point with * is interpolated, which is least sure for the lowest branches, and can make a real mode imaginary. Only the lowest and the highest modes are listed, and … stands for the rest.", "Wavevectors q are in the reciprocal axes of the conventional cell."], "values": {"has_imaginary_modes": false, "highest_frequency_cm-1": 326, "optical_frequencies_at_gamma_cm-1": [35, 45, 52, 58, 60, 68, 71, 74, 76, 86, 89, 97, 100, 102, 108, 110, 111, 113, 115, 120, 123, 125, 126, 128, 130, 131, 132, 134, 141, 147, 150, 152, 152, 155, 157, 161, 162, 163, 166, 166, 171, 175, 177, 180, 181, 185, 192, 192, 193, 194, 195, 195, 199, 201, 204, 204, 206, 207, 213, 218, 219, 224, 225, 227, 231, 233, 237, 238, 244, 248, 248, 250, 258, 260, 263, 270, 270, 271, 273, 275, 278, 286, 294, 294, 308, 311, 313, 313, 324, 326], "frequencies_at_zone_boundary_cm-1": {"q = (0, 0, 1/2)": [34, 39, 43, 44, 49, 53, 55, 57, 61, 63, 70, 79, 85, 89, 89, 96, 103, 108, 112, 114, 116, 116, 122, 124, 124, 125, 126, 130, 130, 132, 133, 140, 140, 142, 146, 147, 152, 155, 158, 160, 162, 162, 165, 168, 170, 175, 178, 180, 183, 183, 187, 188, 192, 193, 195, 196, 201, 204, 206, 209, 213, 217, 218, 224, 226, 227, 229, 233, 236, 239, 241, 243, 245, 248, 257, 260, 262, 264, 270, 271, 271, 273, 277, 277, 278, 295, 295, 308, 310, 318, 318, 320, 322], "q = (1/2, 1/2, 0)": [58, 64, 66, 67, 70, 74, 78, 81, 81, 88, 91, 96, 98, 102, 104, 106, 107, 110, 113, 114, 118, 120, 120, 123, 125, 126, 127, 131, 132, 134, 135, 135, 140, 141, 143, 147, 148, 150, 155, 157, 158, 163, 164, 167, 169, 171, 175, 180, 182, 184, 190, 191, 193, 195, 199, 200, 201, 203, 205, 206, 210, 211, 212, 214, 216, 220, 220, 225, 228, 230, 236, 238, 240, 240, 245, 251, 258, 268, 269, 275, 278, 280, 290, 292, 296, 300, 303, 309, 312, 313, 316, 317, 321], "q = (1/2, 1/2, 1/2)": [62, 63, 68, 70, 73, 76, 78, 80, 83, 87, 89, 93, 94, 99, 103, 104, 108, 109, 112, 114, 117, 118, 121, 123, 125, 126, 128, 130, 131, 132, 133, 137, 139, 141, 144, 145, 149, 150, 155, 157, 159, 162, 165, 167, 168, 171, 172, 176, 178, 183, 185, 186, 189, 191, 194, 195, 196, 199, 204, 204, 206, 208, 211, 214, 216, 222, 224, 227, 229, 233, 235, 239, 245, 249, 254, 256, 263, 265, 270, 270, 274, 281, 290, 292, 294, 302, 304, 306, 311, 312, 315, 318, 320], "q = (1, 0, 0)": [62, 64, 66, 67, 73, 73, 79, 80, 81, 89, 92, 98, 99, 102, 104, 104, 108, 110, 113, 113, 115, 116, 118, 120, 123, 125, 127, 130, 132, 133, 136, 137, 140, 141, 144, 148, 152, 153, 156, 156, 157, 163, 167, 170, 173, 175, 176, 178, 180, 186, 187, 188, 193, 196, 196, 199, 200, 202, 203, 206, 207, 208, 211, 216, 217, 221, 222, 223, 230, 231, 231, 237, 243, 245, 248, 251, 262, 265, 267, 273, 277, 282, 292, 295, 296, 299, 301, 310, 310, 312, 315, 317, 322], "q = (1, 0, 1/2)": [64, 68, 68, 70, 74, 75, 81, 82, 83, 87, 89, 90, 96, 100, 100, 104, 109, 109, 110, 112, 115, 118, 120, 122, 123, 125, 126, 131, 131, 132, 133, 136, 138, 139, 143, 148, 150, 152, 156, 161, 162, 165, 167, 168, 170, 172, 173, 174, 181, 181, 181, 185, 187, 191, 192, 193, 195, 200, 201, 202, 205, 206, 209, 211, 218, 220, 226, 227, 232, 236, 238, 242, 243, 249, 256, 260, 261, 265, 268, 272, 276, 277, 294, 294, 296, 300, 303, 305, 310, 310, 315, 318, 322]}, "dispersion_cm-1": {"(ζ, 0, 0)": {"ζ = 0": [0, 0, 0, 35, 45, 52, 59, 60, 68, 71, 74, 76, 86, 89, 97, 100, 102, "…", 311, 313, 313, 324, 326], "ζ = 1/2*": [37, 37, 56, 58, 63, 63, 72, 77, 79, 81, 82, 86, 89, 92, 99, "…", 312, 314, 315, 320, 323], "ζ = 1": [62, 64, 66, 67, 73, 73, 79, 80, 81, 89, 92, 98, 99, 102, 104, "…", 309, 309, 312, 315, 317, 322]}, "(0, ζ, 0)": {"ζ = 0": [0, 0, 0, 35, 45, 52, 59, 60, 68, 71, 74, 76, 86, 89, 97, 100, 102, "…", 311, 313, 313, 324, 326], "ζ = 1/2*": [57, 64, 68, 69, 75, 78, 79, 83, 86, 86, 89, 93, 93, 96, 102, "…", 309, 314, 315, 320, 320], "ζ = 1": [62, 64, 66, 67, 73, 73, 79, 80, 81, 89, 92, 98, 99, 102, 104, "…", 309, 309, 312, 315, 317, 322]}, "(0, 0, ζ)": {"ζ = 0": [0, 0, 0, 35, 45, 52, 59, 60, 68, 71, 74, 76, 86, 89, 97, 100, 102, "…", 311, 313, 313, 324, 326], "ζ = 1/4*": [21, 22, 39, 44, 47, 51, 56, 60, 64, 66, 69, 73, 84, 87, 94, "…", 310, 315, 316, 323, 324], "ζ = 1/2": [34, 39, 43, 44, 49, 53, 55, 57, 61, 63, 70, 79, 85, 89, 89, "…", 310, 318, 318, 320, 322]}}, "density_of_states": {"bin_width_cm-1": 20, "percent_of_modes": [0, 0, 2, 7, 7, 8, 11, 8, 8, 9, 9, 7, 6, 5, 5, 6, 1]}, "mean_frequency_cm-1": 180, "mean_frequency_by_element_cm-1": {"Ni": 185, "Ge": 173}, "debye_temperature_of_the_mean_frequency_K": 345, "widest_gap_cm-1": 0, "zero_point_energy_meV_per_atom": 33.5, "vibrational_free_energy_meV_per_atom": {"50 K": 33, "100 K": 30, "200 K": 12, "298 K": -16, "600 K": -144, "1000 K": -374}, "vibrational_entropy_J_per_K_mol_atoms": {"50 K": 2.8, "100 K": 10.0, "200 K": 22.8, "298 K": 31.8, "600 K": 48.6, "1000 K": 61.2}, "isochoric_heat_capacity_J_per_K_mol_atoms": {"50 K": 6.2, "100 K": 14.9, "200 K": 21.4, "298 K": 23.2, "600 K": 24.5, "1000 K": 24.8}, "isochoric_specific_heat_at_298_K_J_per_g_K": 0.362, "mean_on_site_force_constant_N_per_m": {"Ni": 136, "Ge": 151}, "rms_displacement_along_one_axis_at_298_K_Å": {"Ni": 0.086, "Ge": 0.083}, "rms_displacement_along_one_axis_at_0_K_Å": {"Ni": 0.044, "Ge": 0.041}, "rms_displacement_by_axis_at_298_K_Å": {"Ni": {"a": 0.089, "b": 0.087, "c": 0.081}, "Ge": {"a": 0.085, "b": 0.08, "c": 0.084}}}, "structure": {"cell": {"a": 11.53, "b": 6.644, "c": 9.98, "beta": 90.02}, "sites": [["Ni", "2a", 0, 0, 0], ["Ni", "4c", -0.0007, 0.3291, 0.2417], ["Ni", "4c", 0.0046, 0.67, 0.626], ["Ni", "4c", 0.0126, 0.6636, 0.8773], ["Ni", "4c", 0.1591, 0.1526, 0.6257], ["Ni", "4c", 0.1602, 0.161, 0.374], ["Ni", "4c", 0.1658, 0.8267, 0.2478], ["Ni", "4c", 0.1702, 0.4976, 0.4995], ["Ni", "4c", 0.172, 0.1479, 0.8768], ["Ni", "4c", 0.1778, 0.1732, 0.1238], ["Ge", "2a", 0, 0.35, 0], ["Ge", "2b", 0, 0.3075, 0.5], ["Ge", "4c", 0.0154, 0.9795, 0.7524], ["Ge", "4c", 0.1492, 0.8449, 0.4979], ["Ge", "4c", 0.1683, 0.5241, 0.7478], ["Ge", "4c", 0.1754, 0.8233, 0.0041], ["Ge", "4c", 0.1817, 0.4791, 0.2518]], "relaxed_in": "r²SCAN", "starting_structure": "a calculated one from the Materials Project"}, "ground_state": {"method": "r²SCAN", "program": "dft", "energy_above_hull_meV_per_atom": 1, "magnetic_order": "none"}, "notes_on_the_results": {"notes": ["The zone's boundary is listed only where a wave doubles the cell. The softest mode there has 60% of its kinetic energy on Ni and 40% on Ge, and moves the atoms mostly along b. Ni moves furthest.", "The spectrum has no gap wider than 6 cm⁻¹."]}, "run_times": {"this_property": ["r²SCAN single point, 296 runs: from 1.7 min (31 atoms, 128 k-points) to 35 min (62 atoms, 64 k-points) on 4 vCPUs, summing to 47 h.", "r²SCAN single point, 77 runs: from 5 s (31 atoms, 128 k-points) to 9 s (62 atoms, 64 k-points) on one H100 GPU, summing to 8.4 min.", "r²SCAN single point, 52 runs: from 68 s (31 atoms, 128 k-points) to 6.4 min (62 atoms, 64 k-points) on 16 vCPUs, summing to 2.9 h.", "phonopy, phonon spectrum and thermal properties from given force constants (31 atoms): 5 s on 4 vCPUs (Intel Xeon).", "phonopy, phonon density of states from given force constants (31 atoms): 3 s on 4 vCPUs (Intel Xeon).", "phonopy, phonon dispersion from given force constants (31 atoms): 2 s on 4 vCPUs (Intel Xeon).", "Together these used 234 vCPU-hours and 8.4 min of an H100."]}}